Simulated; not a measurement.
{"material": "MnAs on Si(001)", "family": "metallic compounds on silicon and germanium", "design": {"semiconductor": "Si", "face": "(001)", "contact": "MnAs"}, "method": "Our DFT code. The contact is strained by up to 7% to fit the semiconductor's face, in up to eight orientations. For each, the learned potential PET-MAD searches where the two crystals end and how their outer atoms lie. Cells are ranked by its interface energy plus its energy for straining 1 nm of the contact. The lowest four, of those within 0.4 J/m² of the lowest, are relaxed in r²SCAN with PAW at 480 eV. Each alternates semiconductor and contact, with no vacuum and two interfaces, which are searched separately. Unless the face is polar, its barrier is the mean of the two. The electrostatic potential in the semiconductor's middle places the bulk's HSE06 band edges against r²SCAN's Fermi level, and the result is the mean over the cells. A cell's k-mesh is shifted to leave out the zone's centre and its other high-symmetry points, so that r²SCAN's narrow gap holds the Fermi level back less. VASP supplied the edges' small steps from the k-mesh to the true extrema, and the valence edge's rise by spin–orbit coupling.", "check_against_measurements": {"summary": "This method failed its comparison with measurements on such contacts. Against published barriers of 12 compound contacts on Si and Ge, half of them sputtered nitrides and most with one reading, it was 0.30 eV off (root mean square). The difference between two contacts was 0.36 eV off, which is worse than the 0.26 eV of predicting none, and had the right sign in only 7 of 18 pairs that differ by 0.2 eV or more. Three of the nitrides, including the worst miss, had an amorphous layer at the interface, which the calculation lacks, but it fails without them too. SiGe and interface energies are unchecked. So these values are this method's, and aren't known to be a real contact's.", "properties": {}}, "no_result": "1 of its 1 cells gave no result, as their electrons didn't reach self-consistency, their distances or energies were impossible, or their runs were lost.", "run_times": ["structure search with the learned potential PET-MAD, 2 runs (124 to 185 atoms): 782 to 983 s each on 16 vCPUs (AMD EPYC)."]}